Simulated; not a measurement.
{"formula": "Ba2ZnSe3", "space_group": "Pnma", "property": "spin–orbit splittings at the band edges", "method": {"name": "r²SCAN with spin–orbit coupling", "program": "dft", "known_error": "In our tests on 11 semiconductors with no atom heavier than tellurium, r²SCAN's split-off energies were typically 5% under the measured ones (in Carrier and Wei, arXiv:cond-mat/0403409), while its gaps are usually too narrow, and its spin splittings have had only one test against measurement (Sakano et al., arXiv:1205.3005)."}, "notes": ["The bands, and so the gap, were made self-consistent with spin–orbit coupling, with no atom moved.", "The crystal has an inversion, which with time reversal keeps every level twofold, so no band's spins are split.", "The remaining notes are on the crystal's structure and ground state.", "The gap in r²SCAN+rVV10 is typically 20 to 30% too narrow, by our tests."], "caution": "Some of these results are doubtful; see the notes after them.", "values": {"r²SCAN_gap_without_the_coupling_eV": 2.16, "r²SCAN_gap_with_the_coupling_eV": 2.04, "valence_top_at": "Γ", "conduction_bottom_at": "Γ", "valence_spin_splitting_meV": 0, "valence_spin_splitting_coefficient_α_eV_Å": 0, "conduction_spin_splitting_meV": 0, "conduction_spin_splitting_coefficient_α_eV_Å": 0}, "structure": {"cell": {"a": 9.105, "b": 4.402, "c": 17.648}, "sites": [["Ba", "4c", 0.0816, 0.25, 0.2121], ["Ba", "4c", 0.2505, 0.25, 0.9562], ["Zn", "4c", 0.1372, 0.25, 0.6355], ["Se", "4c", 0.1823, 0.25, 0.7731], ["Se", "4c", 0.375, 0.25, 0.5708], ["Se", "4c", 0.4934, 0.25, 0.1017]], "relaxed_in": "r²SCAN+rVV10", "starting_structure": "a calculated one from the Materials Project"}, "ground_state": {"method": "r²SCAN+rVV10", "program": "dft", "energy_above_hull_meV_per_atom": 0, "magnetic_order": "none"}, "notes_on_the_results": {"notes": ["Without the coupling, the valence edge at Γ has three levels within 178 meV. With it, the second pair of levels there lies 97 meV lower than the first, and the third 328 meV lower. The closest fit to one threefold level has a split-off energy of 239 meV. That doesn't count as a value, since without the coupling another level lies only 110 meV beyond them, and may be among those pairs.", "Without the coupling, the conduction edge isn't a threefold level that lies clear of the other bands, so it gets no split-off energy."]}, "run_times": {"this_property": ["r²SCAN single point (24 atoms, 12 k-points): 16 s on 4 vCPUs (AMD EPYC).", "r²SCAN single point (24 atoms, 72 k-points): 14 s on 16 vCPUs (AMD EPYC).", "r²SCAN single point with band energies (24 atoms, 12 k-points, bands at 32 k-points): 12 s on 16 vCPUs (AMD EPYC).", "r²SCAN single point with band energies (24 atoms, 12 k-points, bands at 4 k-points): 12 s on 4 vCPUs (AMD EPYC).", "r²SCAN+SOC single point with band energies (24 atoms, 12 k-points, with a search for the band edges over many further k-points): 41 s on 16 vCPUs (AMD EPYC).", "Together these used 20 vCPU-minutes."]}}